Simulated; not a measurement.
{"material": "amorphous SiO₂/largely crystalline HfO₂ with an oxide layer of 50% Ge and 50% Lu", "family": "dipole layers between amorphous silica and largely crystalline hafnia", "design": {"dopant": "Ge", "codopant": "Lu", "share": 50}, "added_cations_1e14_per_cm2": {"Ge": 3.63, "Lu": 3.63}, "method": "Learned potentials made this structure. NEP89 quenched the two films, and PET-MAD relaxed them, and then, with every mass set to 25 u, melted the middle of the stack at 5000 K, held it at 3200 K for 4.5 ps, cooled it to 1400 K in 9 ps and then to 100 K, and relaxed it. r²SCAN at 500 eV (PAW, Γ point, dipole correction) then relaxed it for up to 12 steps, towards 0.12 eV/Å. Atoms tagged 0 stayed where the potentials put them, and those tagged 2 moved as one body. The undoped stacks' and crystalline oxides' values were calculated beforehand in the DFT code, with the same PAW files. A threshold shift is the vacuum step of a blank, which is the same stack with a layer of HfO₂, less this stack's.", "check_against_measurements": "This method missed its check: for six elements, differences between mean shifts were 0.32 V off, where 0.25 was allowed and predicting no change gives 0.44. That supports a large change's direction, and not its size. The other quantities are unchecked. No measured shift was compared for Ge. No measured shift was compared for Lu.", "limits": "There is no silicon channel, gate metal or fixed charge, and the layer was put at the interface by hand. The potentials have no explicit long-range electrostatics. PET-MAD's energies favour large dipoles more than r²SCAN's do, so it probably exaggerates differences between layers. The slab's free faces can set its gap. The melt's height is fixed by an assumed volume for each oxide, which the added thickness mostly repeats.", "note": "This is one small glass. Its step scatters from glass to glass by 0.6 to 1.2 V, depending on the layer, so only the mean of many is a prediction. A state's shares are as the DFT code divides it among the atoms, and another division would give other shares.", "zero_of_the_shifts": "The blank only adds HfO₂ to HfO₂, which should shift nothing, yet its vacuum step lies 0.26 ± 0.05 V from that of the stack with no layer, for an unknown cause. So the zero of these shifts is unsure by about that much, and those from the blank were mostly more negative than the measured ones. This layer's mean shift is negative from the blank and positive from the stack with no layer, so the calculation doesn't show which way it moves a threshold.", "threshold_shift_of_all_cells_V": {"mean": -0.124, "standard_error": 0.075, "cells": 124, "mean_from_the_stack_with_no_layer": 0.142}, "r2SCAN": {"vacuum_step_hafnia_less_silica_eV": -1.8, "slab_gap_eV": 3.841, "highest_filled_state_shares": {"Si": 0.03, "O": 0.88, "Hf": 0.02, "Ge": 0.0, "Lu": 0.07}, "lowest_empty_state_shares": {"Si": 0.0, "O": 0.39, "Hf": 0.6, "Ge": 0.0, "Lu": 0.0}, "threshold_shift_V": 0.321, "largest_force_left_eV_per_angstrom": 0.08, "dopants": {"Ge": {"effective_coordination_number": 4.07, "oxygen_bond_angstrom": 1.77, "share_of_its_oxygens_on_Si": 0.44, "share_of_its_oxygens_on_Hf": 0.38}, "Lu": {"effective_coordination_number": 4.98, "oxygen_bond_angstrom": 2.196, "share_of_its_oxygens_on_Si": 0.55, "share_of_its_oxygens_on_Hf": 0.4}}, "Si_O_Si_bridges": 38, "oxygens_on_one_Si": 20, "O_O_bonds": 0}, "structure_from_the_learned_potentials": {"cell_angstrom": [10.5, 10.5, 29.0], "elements": "Si O Si O O O O O O Si O O Si O O O Si O O O Si O O O Si O O O O O Si O Si Si Si Si Si Si O O O O O Si Si O O O Si O O Si O Si Si O O Si O Si O O O O Si O O O O O Si O O Hf O O O O O O O O Hf Hf O Hf O O Hf O O O O O O O O O Hf Hf Hf Hf Hf Hf Hf O Hf O O O O O Hf Hf Hf Hf O O O Hf O O O Hf O O O Hf O O O O O Hf Hf O O O O Hf O Hf O O Ge Ge O Ge O O O O O O O Lu O Ge O Lu O Lu O O Lu O", "tags": "0010100110000100011111110000010100001110001101101101011001100100011011102112212211121121212121122212121112211112112122112222112222121221121212211111111111111111111111", "positions_angstrom": [[4.132, 8.754, 5.869], [2.688, 8.373, 5.167], [6.737, 8.057, 18.876], [7.721, 10.191, 6.23], [7.842, 9.273, 11.368], [3.812, 10.216, 6.477], [1.936, 1.716, 5.987], [4.402, 4.356, 10.426], [1.749, 1.986, 13.543], [5.612, 3.394, 6.581], [0.353, 2.418, 8.077], [10.269, 0.332, 6.583], [8.254, 7.881, 8.404], [9.34, 2.91, 10.271], [8.756, 3.938, 7.839], [3.432, 5.638, 8.287], [9.342, 2.672, 8.67], [2.294, 2.381, 10.606], [6.88, 10.168, 13.539], [4.849, 1.784, 10.07], [5.352, 9.462, 13.544], [6.835, 3.453, 10.531], [2.247, 8.289, 12.019], [1.608, 6.166, 10.074], [0.407, 1.832, 6.539], [3.043, 1.366, 8.256], [9.001, 9.326, 8.387], [4.945, 4.82, 6.157], [0.233, 7.231, 5.488], [3.12, 10.364, 10.498], [9.237, 6.753, 5.927], [3.492, 7.9, 9.781], [8.638, 3.799, 6.212], [2.546, 6.866, 8.912], [3.883, 5.871, 6.732], [1.753, 7.31, 6.014], [3.45, 8.912, 11.077], [8.108, 2.971, 11.352], [1.08, 5.744, 12.601], [9.83, 2.774, 5.711], [2.514, 5.866, 5.837], [5.71, 3.415, 8.185], [4.683, 5.293, 15.475], [4.98, 4.621, 13.965], [7.04, 8.724, 6.011], [8.411, 4.072, 12.531], [5.329, 3.051, 14.066], [8.46, 1.379, 8.192], [5.405, 3.295, 9.789], [0.246, 2.148, 16.206], [4.424, 7.41, 6.757], [8.528, 7.82, 11.235], [5.634, 8.903, 5.207], [7.835, 5.437, 13.232], [1.043, 3.51, 16.312], [9.16, 6.843, 7.55], [8.917, 5.226, 5.499], [3.276, 1.365, 9.873], [7.954, 7.249, 9.836], [3.354, 1.25, 6.688], [6.888, 8.104, 7.532], [10.138, 7.949, 11.086], [7.098, 3.296, 5.915], [4.581, 2.198, 6.176], [8.854, 0.055, 7.342], [8.591, 1.465, 15.103], [7.872, 1.492, 11.986], [1.863, 7.658, 7.634], [3.824, 5.994, 17.768], [8.223, 6.772, 12.41], [8.129, 10.448, 12.463], [8.114, 7.74, 5.264], [9.164, 1.55, 23.779], [3.839, 6.694, 19.679], [10.464, 4.809, 19.647], [6.354, 1.547, 23.829], [9.164, 5.052, 23.776], [2.763, 8.456, 20.198], [1.424, 3.298, 22.017], [3.92, 8.548, 23.78], [3.816, 3.222, 19.036], [1.696, 10.182, 18.271], [3.178, 1.537, 14.755], [10.459, 10.296, 23.406], [9.463, 1.04, 18.472], [5.577, 3.489, 19.967], [3.915, 1.554, 23.775], [7.651, 4.523, 20.047], [7.792, 1.549, 22.306], [9.069, 6.405, 17.367], [3.956, 6.797, 21.82], [7.905, 7.056, 19.438], [9.17, 8.55, 23.779], [1.704, 3.712, 17.771], [2.736, 7.532, 15.491], [3.912, 5.052, 23.78], [6.354, 5.048, 23.83], [3.949, 3.305, 21.82], [7.431, 5.318, 18.17], [5.209, 6.798, 23.406], [1.449, 8.855, 16.573], [2.543, 5.05, 22.304], [9.173, 3.181, 19.519], [10.123, 6.902, 19.253], [1.85, 3.365, 19.721], [6.675, 3.299, 22.016], [10.461, 6.799, 23.401], [2.09, 10.492, 15.34], [2.528, 5.191, 20.255], [5.205, 0.784, 19.148], [7.425, 1.865, 20.014], [9.201, 3.297, 21.822], [4.547, 7.432, 16.322], [4.011, 3.91, 17.12], [7.791, 5.049, 22.305], [3.597, 10.03, 19.254], [9.204, 10.297, 21.822], [1.105, 5.049, 23.827], [0.261, 7.44, 15.148], [0.431, 0.089, 19.734], [1.104, 1.548, 23.833], [6.361, 8.55, 23.831], [6.678, 10.298, 22.014], [5.204, 3.299, 23.404], [10.272, 8.745, 19.948], [3.766, 8.916, 17.482], [6.68, 6.8, 22.019], [5.212, 10.297, 23.404], [1.428, 10.299, 22.017], [3.954, 10.295, 21.823], [7.485, 9.495, 18.936], [9.204, 6.8, 21.819], [8.635, 3.798, 17.728], [2.547, 8.55, 22.306], [2.54, 1.549, 22.306], [2.503, 1.231, 20.154], [6.372, 7.229, 17.483], [1.43, 6.8, 22.012], [4.649, 0.332, 14.104], [10.455, 3.297, 23.406], [5.942, 3.956, 17.914], [7.796, 8.549, 22.307], [1.111, 8.547, 23.829], [10.132, 10.007, 16.253], [9.176, 0.956, 16.716], [9.694, 6.243, 15.753], [5.305, 5.372, 20.084], [6.897, 0.634, 18.804], [0.954, 7.417, 17.918], [3.576, 4.903, 13.183], [0.359, 4.855, 15.691], [4.749, 9.0, 12.092], [0.269, 2.128, 20.124], [8.389, 5.62, 14.76], [9.6, 10.237, 12.973], [2.585, 4.256, 11.32], [5.32, 8.245, 19.644], [1.054, 7.102, 11.537], [6.229, 5.406, 13.304], [2.05, 5.809, 14.512], [7.267, 0.971, 17.116], [6.378, 1.508, 15.107], [5.343, 8.325, 14.68], [2.488, 3.629, 15.5], [0.217, 0.758, 14.349], [4.471, 2.098, 16.335]]}, "structure_after_r2SCAN": {"cell_angstrom": [10.5, 10.5, 29.0], "elements": "Si O Si O O O O O O Si O O Si O O O Si O O O Si O O O Si O O O O O Si O Si Si Si Si Si Si O O O O O Si Si O O O Si O O Si O Si Si O O Si O Si O O O O Si O O O O O Si O O Hf O O O O O O O O Hf Hf O Hf O O Hf O O O O O O O O O Hf Hf Hf Hf Hf Hf Hf O Hf O O O O O Hf Hf Hf Hf O O O Hf O O O Hf O O O Hf O O O O O Hf Hf O O O O Hf O Hf O O Ge Ge O Ge O O O O O O O Lu O Ge O Lu O Lu O O Lu O", "tags": "0010100110000100011111110000010100001110001101101101011001100100011011102112212211121121212121122212121112211112112122112222112222121221121212211111111111111111111111", "positions_angstrom": [[4.132, 8.754, 5.869], [2.688, 8.373, 5.167], [6.557, 8.02, 18.779], [7.721, 10.191, 6.23], [7.732, 9.284, 11.28], [3.812, 10.216, 6.477], [1.936, 1.716, 5.987], [4.352, 4.328, 10.4], [1.631, 1.933, 13.452], [5.612, 3.394, 6.581], [0.353, 2.418, 8.077], [10.269, 0.332, 6.583], [8.254, 7.881, 8.404], [9.318, 2.911, 10.273], [8.756, 3.938, 7.839], [3.432, 5.638, 8.287], [9.342, 2.672, 8.67], [2.28, 2.352, 10.587], [6.776, 10.158, 13.469], [4.843, 1.763, 10.07], [5.262, 9.441, 13.497], [6.803, 3.452, 10.519], [2.165, 8.291, 11.959], [1.554, 6.183, 10.028], [0.407, 1.832, 6.539], [3.043, 1.366, 8.256], [9.001, 9.326, 8.387], [4.945, 4.82, 6.157], [0.233, 7.231, 5.488], [3.1, 10.345, 10.476], [9.237, 6.753, 5.927], [3.495, 7.875, 9.777], [8.638, 3.799, 6.212], [2.546, 6.866, 8.912], [3.883, 5.871, 6.732], [1.753, 7.31, 6.014], [3.402, 8.891, 11.052], [8.071, 2.978, 11.339], [0.953, 5.749, 12.524], [9.83, 2.774, 5.711], [2.514, 5.866, 5.837], [5.71, 3.415, 8.185], [4.589, 5.264, 15.38], [4.886, 4.633, 13.856], [7.04, 8.724, 6.011], [8.344, 4.105, 12.5], [5.277, 3.076, 13.93], [8.46, 1.379, 8.192], [5.38, 3.281, 9.776], [0.118, 2.083, 16.121], [4.424, 7.41, 6.757], [8.454, 7.837, 11.204], [5.634, 8.903, 5.207], [7.718, 5.464, 13.166], [0.878, 3.466, 16.211], [9.16, 6.843, 7.55], [8.917, 5.226, 5.499], [3.274, 1.345, 9.864], [7.92, 7.218, 9.815], [3.354, 1.25, 6.688], [6.888, 8.104, 7.532], [10.063, 7.985, 11.036], [7.098, 3.296, 5.915], [4.581, 2.198, 6.176], [8.854, 0.055, 7.342], [8.476, 1.416, 14.986], [7.842, 1.499, 11.981], [1.863, 7.658, 7.634], [3.66, 5.937, 17.655], [8.165, 6.819, 12.409], [8.032, 10.428, 12.403], [8.114, 7.74, 5.264], [8.966, 1.514, 23.66], [3.639, 6.662, 19.554], [10.267, 4.777, 19.544], [6.156, 1.512, 23.71], [8.966, 5.016, 23.658], [2.575, 8.419, 20.093], [1.226, 3.263, 21.898], [3.722, 8.512, 23.661], [3.641, 3.174, 18.917], [1.519, 10.134, 18.163], [3.039, 1.474, 14.683], [10.261, 10.261, 23.287], [9.277, 0.988, 18.354], [5.387, 3.464, 19.858], [3.717, 1.519, 23.656], [7.462, 4.485, 19.938], [7.594, 1.514, 22.187], [8.921, 6.395, 17.296], [3.758, 6.762, 21.701], [7.72, 7.026, 19.353], [8.972, 8.515, 23.66], [1.527, 3.695, 17.667], [2.601, 7.486, 15.368], [3.714, 5.016, 23.662], [6.156, 5.012, 23.711], [3.751, 3.27, 21.701], [7.253, 5.295, 18.074], [5.011, 6.763, 23.287], [1.302, 8.788, 16.476], [2.345, 5.014, 22.185], [8.994, 3.16, 19.406], [9.963, 6.872, 19.146], [1.683, 3.322, 19.601], [6.477, 3.263, 21.897], [10.263, 6.763, 23.282], [1.962, 10.436, 15.268], [2.341, 5.156, 20.136], [5.019, 0.728, 18.988], [7.23, 1.826, 19.886], [9.003, 3.262, 21.703], [4.393, 7.378, 16.221], [3.856, 3.879, 17.012], [7.593, 5.014, 22.186], [3.408, 9.987, 19.145], [9.006, 10.262, 21.703], [0.907, 5.014, 23.708], [0.124, 7.38, 15.084], [0.24, 0.061, 19.601], [0.906, 1.512, 23.714], [6.163, 8.515, 23.712], [6.48, 10.262, 21.895], [5.006, 3.264, 23.285], [10.078, 8.72, 19.826], [3.584, 8.829, 17.403], [6.482, 6.764, 21.9], [5.014, 10.262, 23.285], [1.23, 10.264, 21.898], [3.756, 10.26, 21.704], [7.296, 9.461, 18.8], [9.006, 6.765, 21.7], [8.457, 3.784, 17.614], [2.349, 8.514, 22.187], [2.342, 1.514, 22.188], [2.317, 1.19, 20.036], [6.202, 7.187, 17.39], [1.232, 6.765, 21.893], [4.53, 0.316, 14.001], [10.257, 3.262, 23.287], [5.766, 3.936, 17.822], [7.598, 8.514, 22.188], [0.913, 8.512, 23.71], [9.979, 9.931, 16.157], [9.016, 0.878, 16.601], [9.536, 6.201, 15.682], [5.105, 5.337, 19.989], [6.714, 0.6, 18.668], [0.847, 7.354, 17.853], [3.461, 4.897, 13.111], [0.172, 4.794, 15.588], [4.694, 8.938, 12.058], [0.086, 2.1, 20.008], [8.196, 5.61, 14.724], [9.484, 10.13, 12.928], [2.506, 4.257, 11.244], [5.141, 8.205, 19.548], [0.964, 7.117, 11.478], [6.108, 5.447, 13.172], [1.889, 5.753, 14.432], [7.104, 0.923, 16.981], [6.267, 1.506, 14.962], [5.25, 8.33, 14.648], [2.327, 3.596, 15.401], [0.092, 0.717, 14.257], [4.36, 2.093, 16.195]]}, "run_times": ["melt and quench of 2 cells with the learned potential PET-MAD, 64 runs (166 atoms): 2,081 to 5,269 s each on 4 vCPUs (AMD EPYC, Intel Xeon).", "r²SCAN relaxation, 128 runs (166 atoms): 111 to 739 s each on 16 vCPUs (AMD EPYC, Intel Xeon).", "HSE06 single point, 4 runs (166 atoms): 415 to 2,049 s each on 16 vCPUs (AMD EPYC, Intel Xeon)."]}